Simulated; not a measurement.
{"formula": "Y3Co2Al5", "space_group": "P4/mbm", "property": "magnetic ordering temperature, exchange couplings and magnons", "method": {"name": "r²SCAN linear response, with a classical Monte Carlo", "program": "The DFT code and UppASD 6.0.2"}, "notes": ["The spins are turned slightly, with all the electrons free to relax, and the energy is mapped on E = −Σ J e·e over pairs of unit vectors, so a positive J favours parallel spins.", "The Curie–Weiss temperature is much rougher than an ordering temperature, and can have the wrong sign where couplings compete.", "A coupling's neighbours are the number of such pairs that an atom of its first site has, on average.", "The remaining notes are on the crystal's structure and ground state.", "r²SCAN puts the magnetic metals Cr, Fe and Co too low in energy beside many of their compounds, so one that has been made can seem unstable, most of all where that element is among its competing phases.", "r²SCAN can give a metal moments that are too large, or that the real one lacks, and can choose the wrong order."], "caution": "Some of these results are doubtful; see the notes after them.", "values": {"neel_temperature_K": 100, "mean_field_temperature_K": 130, "curie_weiss_temperature_K": -80, "model_keeps_the_order": true, "magnon_bandwidth_meV": 235, "fastest_magnon_speed_km_per_s": 49, "mean_spins_with_what_they_induce_μB": {"Co": 0.54}, "chief_couplings": [{"pair": "Co–Co", "distance_Å": 3.14, "neighbours": 1, "spins": "parallel", "J_meV": 5.51}, {"pair": "Co–Co", "distance_Å": 4.04, "neighbours": 2, "spins": "parallel", "J_meV": -3.01}, {"pair": "Co–Co", "distance_Å": 5.12, "neighbours": 2, "spins": "parallel", "J_meV": 5.68}, {"pair": "Co–Co", "distance_Å": 5.44, "neighbours": 4, "spins": "opposed", "J_meV": -2.13}, {"pair": "Co–Co", "distance_Å": 6.78, "neighbours": 8, "spins": "opposed", "J_meV": -2.43}, {"pair": "Co–Co", "distance_Å": 9.41, "neighbours": 8, "spins": "opposed", "J_meV": 0.21}, {"pair": "Co–Co", "distance_Å": 10.42, "neighbours": 1, "spins": "parallel", "J_meV": -0.81}]}, "structure": {"cell": {"a": 9.589, "c": 4.039}, "sites": [["Y", "2a", 0, 0, 0], ["Y", "4g", 0.1767, 0.6767, 0], ["Co", "4g", 0.3842, 0.8842, 0], ["Al", "2c", 0, 0.5, 0.5], ["Al", "8j", 0.0684, 0.2313, 0.5]], "relaxed_in": "r²SCAN", "starting_structure": "a guess, made by putting other elements into another crystal's structure, and relaxing or resizing it with learned potentials"}, "ground_state": {"method": "r²SCAN", "program": "dft", "energy_above_hull_meV_per_atom": 11, "magnetic_order": "antiferromagnetic"}, "notes_on_the_results": {"notes": ["The state that began with all its spins parallel has moments of quite other sizes, and lies 12 meV per spin above this order in r²SCAN, which is far less than in the model. So its spins don't follow the model, and none of these values can be relied on.", "In this calculation it is a metal.", "All of one atom's couplings add up to: Co +33.7 meV. In such a sum each counts as positive where it favours this order. The model fades them out between 12 and 24 Å, and each sum is of the faded ones, though the chief couplings are given whole. In the model, parallel spins lie 27 meV per spin above this order, with the structure held.", "In the model this order is stable against every small turn, so no spiral, canting or other order lies lower.", "Moments this small change their size as they turn, which the model leaves out, so the temperatures may be wrong by a factor of two or more. Couplings that oppose this order cancel 34% of those that favour it. The Monte Carlo's figure is sensitive to errors in that share.", "The magnons are from linear spin-wave theory without anisotropy. The higher magnons would be broadened by the electrons' spin flips. The model holds these small moments at a fixed size, so its magnons may be far off.", "The response is on a k-mesh of 256 points, with a smearing of 0.1 eV.", "A metal's distant couplings converge slowly. In our test on 142 metals of up to 16 atoms, by the force theorem, a k-mesh 1.5 times as fine, with the couplings faded out by 36 Å, changed the mean-field temperature by a median 1%. It changed those stiffnesses and magnon speeds that we would give as values by a median 3%, and one in ten by over 14%, and it reversed the order's stability against small turns in 9 of the metals."]}, "run_times": {"this_property": ["r²SCAN single point (20 atoms, 63 k-points, spin-polarised, light settings): 9 s on 16 vCPUs (AMD EPYC).", "r²SCAN single point with exchange couplings (20 atoms, 256 k-points, spin-polarised): 36 min on 16 vCPUs (Intel Xeon).", "UppASD, classical Heisenberg Monte Carlo temperature scan with the model's ground state and spin waves (4 spins and 1,228 couplings per cell, supercells of some thousands of spins): 5.5 min on 2 vCPUs (Intel Xeon).", "Together these used 9.8 vCPU-hours."]}}